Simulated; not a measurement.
{"formula": "Rb2TlAgCl4", "space_group": "Cmcm", "property": "Bader charges", "method": {"name": "r²SCAN+rVV10, with Bader's analysis of the density", "program": "our DFT code", "known_error": "In our tests on over 100 crystals, our DFT code's and VASP's mean charges of an element differed by 0.01 e in the median, and by about 0.3 e at most, in perchlorates, where our DFT code's match a calculation with all the electrons."}, "notes": ["Sites are numbered by element in the order of the structure's list, and are given only where an element's atoms differ by 0.05 e or more.", "A Bader charge is not an oxidation state: in a salt it's usually smaller, and in an alloy it also counts how the atoms share the space.", "Our own script averages the atoms' charges, and gives any maximum of the density on a bond between two like atoms of a non-metal or metalloid to those atoms.", "The values leave out spin–orbit coupling.", "The remaining notes are on the crystal's structure and ground state.", "r²SCAN+rVV10 puts Cu's and Ag's filled d levels too high, so such a compound's gap is typically 1 to 2 eV too narrow, and can close.", "With spin–orbit coupling a gap in r²SCAN+rVV10 is usually too narrow, so it needn't be nearer the real one than the gap without."], "values": {"mean_charges_e": {"Rb": 0.84, "Tl": 0.77, "Ag": 0.53, "Cl": -0.75}, "charges_of_unlike_sites_e": {"Cl1": -0.84, "Cl2": -0.68, "Cl3": -0.74}, "mean_basin_volumes_Å3": {"Rb": 27.3, "Tl": 34.1, "Ag": 23.0, "Cl": 34.9}}, "structure": {"cell": {"a": 4.474, "b": 14.198, "c": 15.932}, "sites": [["Rb", "8f", 0, 0.3623, 0.0566], ["Tl", "4c", 0, 0.114, 0.25], ["Ag", "4c", 0, 0.8458, 0.25], ["Cl", "4a", 0, 0, 0], ["Cl", "4c", 0, 0.4382, 0.25], ["Cl", "8f", 0, 0.2826, 0.6338]], "relaxed_in": "r²SCAN+rVV10", "starting_structure": "a calculated one from the Alexandria database"}, "ground_state": {"method": "r²SCAN+rVV10", "program": "our DFT code", "energy_above_hull_meV_per_atom": 63, "magnetic_order": "none"}, "run_times": {"this_property": ["Our DFT code, r²SCAN+rVV10 single point with Bader charges (16 atoms, 80 k-points): 23 s on 16 vCPUs (Intel Xeon)."]}}